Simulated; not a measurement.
{"formula": "YNi2Sn2", "space_group": "P4/nmm", "property": "plasma frequency and Fermi velocity", "method": {"name": "r²SCAN", "program": "The DFT code and BoltzTraP2 26.3.1", "known_error": "In our tests on 28 metals, its plasma frequencies missed the measured ones by 13% in the median and were mostly too high, most of all in the magnets Fe and FeSn, at 1.7 and 2.6 times the measured."}, "notes": ["BoltzTraP2 interpolated the bands from 660 irreducible k-points. The sums over the Fermi surface are at 300 K, without spin–orbit coupling. The plasma frequency is Drude's, unscreened. All electrons are taken to have one mean free path λ, which isn't calculated. Correlations that make electrons heavier are left out."], "caution": "The crystal's structure or ground state is in some doubt; see the notes after the results.", "values": {"plasma_frequency_eV": 4.77, "rms_fermi_velocity_1e5_m_per_s": 5.7, "resistivity_times_mean_free_path_1e-16_ohm_m2": 12.8, "lowest_plasma_frequency_eV": 4.38, "highest_plasma_frequency_eV": 4.95, "resistivity_times_mean_free_path_along_best_axis_1e-16_ohm_m2": 11.5, "resistivity_times_mean_free_path_along_worst_axis_1e-16_ohm_m2": 16.5}, "structure": {"origin_choice": 2, "cell": {"a": 4.345, "c": 10.106}, "sites": [["Y", "2c", 0.25, 0.25, 0.2366], ["Ni", "2a", 0.75, 0.25, 0], ["Ni", "2c", 0.25, 0.25, 0.6297], ["Sn", "2b", 0.75, 0.25, 0.5], ["Sn", "2c", 0.25, 0.25, 0.8735]], "relaxed_in": "r²SCAN", "starting_structure": "a calculated one from the Open Quantum Materials Database"}, "ground_state": {"method": "r²SCAN", "program": "dft", "energy_above_hull_meV_per_atom": 14, "magnetic_order": "none"}, "notes_on_the_results": {"notes": ["The plasma frequency is 4.95 eV in the ab plane and 4.38 along c, with a root mean square of 4.77. On their own k-mesh, these sums have 0.51 states per eV and atom at the Fermi level.", "The resistivity times λ is 11.5 × 10⁻¹⁶ Ω m² in the ab plane and 16.5 along c, with a harmonic mean of 12.8.", "The remaining notes are on the crystal's structure and ground state.", "Learned potentials relaxed some other structures of this formula and put them higher, and DFT didn't calculate them, so one may still be lower."]}, "run_times": {"this_property": ["r²SCAN single point with band energies (10 atoms, 256 k-points, bands at 50 k-points): 19 s on 4 vCPUs (AMD EPYC).", "r²SCAN single point with band energies, 6 runs (10 atoms, 256 k-points): from 12 s (bands at 276 k-points) to 23 s (bands at 660 k-points) on 16 vCPUs (AMD EPYC), summing to 1.7 min.", "BoltzTraP2, band interpolation and Boltzmann transport, 4 runs (10 atoms, 8 bands): from 7 s (50 irreducible k-points) to 9 s (660 irreducible k-points) on 4 vCPUs (AMD EPYC), summing to 31 s.", "Together these used 30 vCPU-minutes."]}}